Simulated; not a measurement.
{"material": "amorphous Hf₆₄Ti₂₁Al₁₅ oxide", "family": "amorphous high-κ oxides", "design": {"base": "Hf", "second": "Ti", "second_percent": 21, "third": "Al", "third_percent": 15, "fourth": null, "fourth_percent": 0, "nitrogen": 0}, "nominal_atomic_percent": {"Al": 5.13, "Hf": 21.88, "O": 65.81, "Ti": 7.18}, "method": "One cell of this glass, which learned potentials quenched from the melt and DFT then relaxed. One cell's values scatter about the glass's. Springs kept the hot anions from pairing. So fast a quench leaves more disorder than a real glass has, and the composition may really crystallise or unmix. VASP then calculated the cells in r²SCAN+rVV10 at one k-point, without spin. A cell counts as relaxed if no force is over 0.15 eV/Å. A learned potential proposes how the ions follow a strain or a field, and directions in which it slides are pinned. That can leave one cell's modulus a fifth too high. The moduli are Voigt's averages, an upper bound. Neighbours are counted within 1.32 times the cation's usual distance to its three nearest anions, and their means are over the cations. The mean bond length averages each kind of bond's median. The formation energy is from the elements' crystals and molecules, whose runs had their own cutoff and k-meshes, with no correction. The electrons' responses are plain r²SCAN's. The spectrum is of independent electrons on a finer mesh, with the empty bands raised by HSE06's shift. Tauc's line is fitted where α is 30,000 to 200,000 per cm, and no gap is given where it ends well below the cells' lowest transitions. The index is at 633 nm, from ε∞ in a finite field, with that spectrum's dispersion.", "check_against_measurements": {"summary": "Against measurements on dense films and bulk glasses of oxides and oxynitrides, this method's mean error, and its root-mean-square error in a change, were: density 1% low and 5% (45 cases); Young's modulus 18% low and 21% (29 cases); index 1% high and 3% (34 cases); dielectric constant κ 3% low and 37% (76 cases); Tauc gap 13% low and 23% (31 cases, and 1 with no value). Over amorphous materials of all sorts, they were 1% high and 2% for 50 bond lengths, and 1% high and 13% for 53 coordination numbers. No formation energy or thermal conductivity was compared.", "properties": {"density": {"bar": "met", "least_change_taken_as_resolved": "12%"}, "Young's modulus": {"bar": "missed, with an error in a change of 21% (23% among films), against a bar of 11% and 64% for predicting no change", "least_change_taken_as_resolved": "26%"}, "refractive index": {"bar": "missed, with an error in a change of 4.1% among films, against a bar of 3.5% and 19% for predicting no change", "least_change_taken_as_resolved": "7%"}, "dielectric constant κ": {"bar": "missed, with an error in a change of 37% (45% among films), against a bar of 15% and 90% for predicting no change", "least_change_taken_as_resolved": "57%"}, "Tauc gap": {"bar": "missed, with an error in a change of 23%, against a bar of 9% and 39% for predicting no change", "least_change_taken_as_resolved": "26%"}, "mean bond length": {"bar": "missed, with an error in a change of 2.7% among films, against a bar of 2% and 22% for predicting no change", "least_change_taken_as_resolved": "4%"}, "mean coordination number": {"bar": "missed, with an error in a change of 13% (15% among films), against a bar of 10% and 69% for predicting no change", "least_change_taken_as_resolved": "17%"}}}, "atoms_in_the_cell": {"Al": 6, "Hf": 22, "O": 67, "Ti": 7}, "density_g_per_cm3": 7.499, "youngs_modulus_gpa": 151.785, "mean_coordination": 5.943, "mean_bond_length_angstrom": 2.033, "formation_energy_ev_per_atom": -3.59, "static_dielectric_constant": 17.043, "refractive_index": 2.085, "tauc_gap_ev": 4.377, "bulk_modulus_gpa": 141.304, "shear_modulus_gpa": 57.452, "electronic_dielectric_constant": 4.202, "hse06_gap_between_levels_at_gamma_ev": 4.489, "failures": [], "structure_from_the_learned_potential": {"cubic_cell_side_angstrom": 10.681, "positions_angstrom": {"Al": [[8.545, 7.351, 10.147], [4.429, 4.788, 6.298], [3.406, 5.033, 9.132], [0.583, 2.884, 2.286], [4.35, 2.348, 8.282], [5.469, 0.422, 9.837]], "Hf": [[7.831, 10.229, 1.766], [9.017, 5.946, 4.403], [2.886, 9.874, 9.092], [7.103, 2.395, 7.004], [10.253, 2.347, 5.514], [10.149, 9.343, 4.411], [0.888, 7.461, 9.205], [0.437, 10.582, 0.637], [9.752, 10.205, 7.561], [7.988, 7.663, 7.167], [5.504, 0.513, 3.818], [8.027, 2.918, 2.589], [5.029, 7.312, 8.825], [5.871, 7.854, 1.422], [1.292, 2.33, 8.584], [3.294, 2.799, 3.978], [6.654, 4.41, 10.62], [1.743, 5.792, 4.261], [5.735, 10.049, 6.86], [2.256, 0.444, 6.023], [5.663, 4.983, 3.091], [8.595, 1.618, 9.895]], "O": [[7.641, 9.656, 7.413], [8.371, 5.547, 10.311], [0.569, 1.075, 7.175], [2.263, 5.879, 10.204], [3.015, 4.431, 5.272], [1.607, 6.456, 2.304], [2.914, 3.524, 8.425], [8.494, 9.345, 3.371], [1.096, 6.707, 7.085], [7.572, 7.306, 5.011], [5.06, 9.521, 8.84], [2.927, 7.887, 8.512], [7.034, 0.494, 10.604], [5.705, 1.075, 8.103], [7.235, 1.178, 2.993], [8.44, 3.135, 5.778], [4.673, 2.135, 10.065], [7.708, 4.612, 3.635], [1.531, 1.973, 4.858], [5.206, 3.379, 7.07], [10.313, 7.183, 0.225], [1.059, 9.308, 7.887], [8.917, 5.854, 6.653], [3.046, 1.111, 7.871], [3.539, 9.587, 6.764], [4.008, 5.848, 7.643], [1.464, 9.476, 5.238], [1.767, 0.895, 10.011], [9.593, 8.615, 6.197], [3.95, 10.603, 0.071], [7.064, 7.22, 8.992], [5.216, 3.213, 4.09], [1.799, 3.919, 3.044], [8.547, 3.271, 0.666], [5.813, 7.848, 6.875], [9.917, 2.691, 3.394], [0.183, 9.24, 2.24], [0.341, 3.508, 7.124], [7.31, 3.132, 9.053], [4.587, 7.759, 0.036], [6.466, 5.945, 1.367], [3.844, 5.022, 2.255], [10.661, 5.406, 8.958], [9.331, 0.822, 1.193], [0.051, 4.905, 5.042], [5.486, 5.644, 5.189], [1.356, 1.393, 1.741], [0.311, 4.315, 1.18], [3.846, 1.03, 4.953], [9.226, 6.388, 2.469], [8.636, 1.303, 7.852], [6.238, 3.481, 1.672], [9.487, 7.998, 8.693], [0.09, 7.293, 4.176], [10.349, 2.817, 9.687], [5.873, 9.793, 2.244], [9.754, 0.4, 5.383], [4.03, 1.522, 2.389], [6.438, 0.95, 5.671], [2.939, 7.174, 5.154], [5.258, 7.163, 3.214], [7.744, 8.442, 0.68], [1.519, 9.014, 10.44], [2.66, 3.35, 0.413], [5.033, 5.225, 9.786], [9.912, 10.649, 9.599], [5.462, 9.412, 4.86]], "Ti": [[2.268, 8.189, 6.491], [3.282, 1.596, 0.721], [9.905, 4.501, 10.434], [5.747, 7.51, 4.942], [2.361, 4.953, 1.225], [10.594, 5.293, 7.08], [10.678, 7.357, 2.053]]}}, "structure_relaxed_by_dft": {"cubic_cell_side_angstrom": 10.676, "positions_angstrom": {"Al": [[8.538, 7.35, 10.144], [4.419, 4.787, 6.291], [3.399, 5.026, 9.13], [0.579, 2.881, 2.288], [4.351, 2.349, 8.275], [5.47, 0.424, 9.831]], "Hf": [[7.831, 10.23, 1.768], [9.009, 5.927, 4.414], [2.886, 9.875, 9.085], [7.1, 2.4, 6.993], [10.252, 2.353, 5.509], [10.148, 9.331, 4.419], [0.89, 7.457, 9.204], [0.437, 10.579, 0.635], [9.749, 10.206, 7.556], [7.987, 7.66, 7.166], [5.506, 0.518, 3.817], [8.018, 2.914, 2.584], [5.025, 7.308, 8.818], [5.871, 7.857, 1.421], [1.289, 2.324, 8.578], [3.291, 2.784, 3.986], [6.647, 4.402, 10.62], [1.733, 5.771, 4.249], [5.734, 10.047, 6.854], [2.252, 0.434, 6.019], [5.665, 4.983, 3.095], [8.591, 1.622, 9.882]], "O": [[7.64, 9.653, 7.403], [8.362, 5.545, 10.305], [0.573, 1.071, 7.17], [2.249, 5.88, 10.19], [3.003, 4.419, 5.276], [1.579, 6.442, 2.302], [2.908, 3.518, 8.428], [8.491, 9.341, 3.378], [1.093, 6.708, 7.089], [7.578, 7.295, 5.02], [5.055, 9.522, 8.834], [2.924, 7.887, 8.508], [7.037, 0.497, 10.599], [5.705, 1.075, 8.096], [7.239, 1.172, 2.996], [8.438, 3.15, 5.767], [4.673, 2.133, 10.054], [7.7, 4.608, 3.629], [1.527, 1.969, 4.856], [5.201, 3.382, 7.063], [10.303, 7.164, 0.222], [1.068, 9.311, 7.869], [8.926, 5.858, 6.652], [3.047, 1.112, 7.861], [3.542, 9.582, 6.764], [3.998, 5.846, 7.637], [1.469, 9.459, 5.226], [1.772, 0.897, 10.005], [9.592, 8.607, 6.2], [3.953, 10.606, 0.075], [7.062, 7.225, 8.995], [5.22, 3.198, 4.092], [1.799, 3.91, 3.044], [8.536, 3.275, 0.662], [5.811, 7.846, 6.878], [9.91, 2.698, 3.391], [0.178, 9.237, 2.235], [0.346, 3.499, 7.123], [7.315, 3.134, 9.041], [4.587, 7.762, 0.031], [6.45, 5.938, 1.353], [3.822, 5.05, 2.299], [10.65, 5.395, 8.951], [9.335, 0.83, 1.188], [0.05, 4.875, 5.035], [5.47, 5.642, 5.182], [1.363, 1.403, 1.732], [0.323, 4.3, 1.174], [3.847, 1.026, 4.958], [9.191, 6.398, 2.473], [8.631, 1.304, 7.838], [6.227, 3.477, 1.681], [9.489, 7.994, 8.695], [0.071, 7.27, 4.184], [10.345, 2.819, 9.68], [5.873, 9.796, 2.241], [9.765, 0.397, 5.371], [4.026, 1.525, 2.391], [6.44, 0.953, 5.665], [2.92, 7.163, 5.141], [5.292, 7.162, 3.219], [7.748, 8.437, 0.687], [1.507, 9.015, 10.423], [2.7, 3.372, 0.415], [5.027, 5.222, 9.778], [9.916, 10.649, 9.59], [5.466, 9.407, 4.858]], "Ti": [[2.277, 8.18, 6.487], [3.281, 1.594, 0.721], [9.896, 4.503, 10.433], [5.752, 7.51, 4.946], [2.363, 4.96, 1.228], [10.6, 5.286, 7.078], [10.647, 7.352, 2.055]]}}, "run_times": ["melt and quench on the learned potential PET-MAD-S 1.6 (with VASP's single points, to correct its pressure), 6 runs (97 to 102 atoms): 5,821 to 11,914 s each on 4 vCPUs (AMD EPYC).", "r²SCAN+rVV10 relaxation in VASP, 6 runs (97 to 102 atoms): 461 to 1,060 s each on 16 vCPUs (AMD EPYC, Intel Xeon).", "r²SCAN response to a field in VASP, 4 runs (97 to 102 atoms): 1,407 to 2,417 s each on 16 vCPUs (AMD EPYC, Intel Xeon).", "r²SCAN+rVV10 force constants in VASP, 4 runs (97 to 102 atoms): 495 to 1,879 s each on 16 vCPUs (AMD EPYC, Intel Xeon).", "r²SCAN+rVV10 elastic constants in VASP, 6 runs (97 to 102 atoms): 946 to 1,808 s each on 16 vCPUs (AMD EPYC, Intel Xeon).", "HSE06 levels in VASP, 4 runs (97 to 102 atoms): 224 to 347 s each on 16 vCPUs (AMD EPYC, Intel Xeon).", "r²SCAN optical spectrum in VASP, 4 runs (97 to 102 atoms): 507 to 800 s each on 16 vCPUs (AMD EPYC, Intel Xeon)."]}